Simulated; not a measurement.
{"formula": "Na2AgCuCl5", "space_group": "Cmc2_1", "property": "plasma frequency and Fermi velocity", "method": {"name": "r²SCAN+U (U = 3 eV on Cu)", "program": "The DFT code and BoltzTraP2 26.3.1", "known_error": "In our tests on 28 metals, its plasma frequencies missed the measured ones by 13% in the median and were mostly too high, most of all in the magnets Fe and FeSn, at 1.7 and 2.6 times the measured."}, "notes": ["BoltzTraP2 interpolated the bands from 1602 irreducible k-points. The sums over the Fermi surface are at 300 K, without spin–orbit coupling. The plasma frequency is Drude's, unscreened. All electrons are taken to have one mean free path λ, which isn't calculated. Correlations that make electrons heavier are left out.", "These figures depend on the U, and this method can leave a real Mott insulator metallic.", "These are the figures of the magnetic order that is given, and can change much with that order.", "The remaining notes are on the crystal's structure and ground state.", "r²SCAN+U can choose the wrong magnetic order, or give one to a crystal that really has none."], "caution": "The crystal's structure or ground state is in some doubt; see the notes after the results.", "values": {"plasma_frequency_eV": 0.78, "rms_fermi_velocity_1e5_m_per_s": 1.13, "resistivity_times_mean_free_path_1e-16_ohm_m2": 104, "lowest_plasma_frequency_eV": 0.35, "highest_plasma_frequency_eV": 1.09, "resistivity_times_mean_free_path_along_best_axis_1e-16_ohm_m2": 65.2, "resistivity_times_mean_free_path_along_worst_axis_1e-16_ohm_m2": 320, "spin_polarisation_of_current_percent": -100}, "structure": {"cell": {"a": 3.847, "b": 17.951, "c": 12.105}, "sites": [["Na", "4a", 0, 0.0776, 0], ["Na", "4a", 0, 0.1255, 0.3057], ["Ag", "4a", 0, 0.2165, 0.5857], ["Cu", "4a", 0, 0.4247, 0.2284], ["Cl", "4a", 0, 0.0488, 0.6324], ["Cl", "4a", 0, 0.2916, 0.9435], ["Cl", "4a", 0, 0.2998, 0.2357], ["Cl", "4a", 0, 0.3658, 0.6341], ["Cl", "4a", 0, 0.5017, 0.3747]], "relaxed_in": "r²SCAN+U (U = 3 eV on Cu)", "starting_structure": "a calculated one from the Alexandria database"}, "ground_state": {"method": "r²SCAN+U", "program": "dft", "energy_above_hull_meV_per_atom": 77, "magnetic_order": "ferromagnetic", "kind_of_order_is_decided_in_this_method": false}, "notes_on_the_results": {"notes": ["The plasma frequency is 1.09 eV along a, 0.72 along c and 0.35 along b, with a root mean square of 0.78.", "The resistivity times λ is 65.2 × 10⁻¹⁶ Ω m² along a, 97.2 along c and 320 along b, with a harmonic mean of 104.", "The mean plasma frequency is 0.01 eV for the majority spin and 0.78 eV for the minority spin, which add in squares. In these sums the two spins have 0.00 and 0.42 states per eV and atom. With one relaxation time, the current's spin polarisation is 100%, in favour of the minority spin.", "The remaining notes are on the crystal's structure and ground state.", "Started from a learned potential's guess instead, DFT relaxes the crystal into another form, with space group Cmc2_1 and 22.03 Å³ per atom, which is 29 meV per atom lower, and which the energy above the hull doesn't count.", "The magnetic order is undecided, since the lowest states are too close to rank with confidence.", "The crystal comes out as a metal with its U, which suits insulators: a U favours moments, and an order of charges or orbitals that would open a gap can be missed."]}, "run_times": {"this_property": ["r²SCAN+U single point with band energies, 13 runs (18 atoms, 240 k-points, spin-polarised): from 37 s (bands at 48 k-points) to 5.1 min (bands at 320 k-points) on 16 vCPUs, summing to 42 min.", "BoltzTraP2, band interpolation and Boltzmann transport, 5 runs (18 atoms, 7 bands): from 5 s (48 irreducible k-points) to 29 s (1,602 irreducible k-points) on 4 vCPUs (AMD EPYC), summing to 53 s.", "Together these used 11 vCPU-hours."]}}